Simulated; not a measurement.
{"fragment": "SiH4", "formula": "SiH4", "covered_by": "Br*, 4 in the cell, or 3.6 a nm²", "face": "Mo(110)", "about": "Part of a network of reactions for the thermal atomic layer deposition of Mo on itself. The slab was cut from the crystal at rev-vdW-DF2's lattice (a = 3.149 Å), and is 6.7 Å thick, with its lowest 50% of atoms held. In rev-vdW-DF2's tests of this slab with Cl, CO and an adatom, a finer k-mesh than the energies' moved an energy of adsorption by up to 0.03 eV (1.5%), a wider cell (where the site was the same) by 0.02 eV (0.8%), and more held layers by 0.02 eV (0.9%), where the percentages are of those energies' mean size. ", "method": "Plane-wave PAW DFT in our DFT code. rev-vdW-DF2 made the structures and vibrations, from starts that learned potentials proposed, and r²SCAN+rVV10, optB88-vdW and RPBE are single points on those structures. optB88-vdW is close kin to rev-vdW-DF2, so their agreement shows little. RPBE has no dispersion, so it binds large fragments too weakly, to the slab and to each other. A star marks what is adsorbed. Energies are electronic, with no zero-point energy unless they say so. PET-MAD ran with D3 dispersion. The slab is Mo64, with its lowest 32 atoms held, in a cell of 1.12 nm² by 25 Å, with a dipole correction. Its k-mesh is 2×2 shifted for structures and 3×3 for energies, which are extrapolated from a Gaussian smearing of 0.2 eV. Each energy had a search for lower electronic states. rev-vdW-DF2's also tested for a magnet, and the other methods have spin only where it found one. In a bond or a structure the slab's atoms are marked (s) and the layer's (l), and z is from the slab's highest atom under the layer alone. Atoms count as bonded within 1.22 times the sum of their covalent radii plus 0.1 Å, and hollows of different stacking aren't told apart. Wavenumbers are with the slab held still, so by the reduced mass the stretch of a bond to one of its atoms is too low, by up to about half where that atom is much the lighter. The layer is held still too, so the stretch of a heavy atom's bond to one of its light atoms can be several times too low. The layer's copies are spectators, and whatever the equation names is added to them. Every structure has that same count, which stay whole on the slab but are arranged anew, and its energy is taken against the layer alone, as its own search arranged it, which needn't be the lowest way. What is added can squeeze the spectators into the rest of a small cell, which can cost more than on a wide face at this coverage. Only a metal atom that is added, bare or in a complex, may bond to spectators, and not if one of its ligands is their like. Any other bond to one counts as another species, and so as another step. Whether such a layer would form, or last at a process's temperature, isn't tested here.", "the_layer_alone_in_rev-vdW-DF2": {"copies_by_their_bonds": {"Br to 3 Mo": 4}}, "known_errors": ["Against 9 binding energies of H, O and small molecules on Ru, Rh and Ir, derived from measurements, the mean absolute error was 0.33 eV (29% of the mean size) in rev-vdW-DF2, 0.49 (43%) in r²SCAN+rVV10, 0.33 (29%) in optB88-vdW and 0.29 (25%) in RPBE. In rev-vdW-DF2, all of them were too strong. RPBE's error is mostly that of NH₃ and two alkanes, which it binds too weakly or not at all. In rev-vdW-DF2, 7 differences between them of over 0.2 eV (0.61 on average) were 25% off, and 100% had the right sign. So rev-vdW-DF2 missed our pass mark (0.2 eV and 25%, with differences under 50% off and 85% right in sign). Trends between faces are barely tested. No measured case had a halogen, a precursor or a large ligand, or was on Mo or a compound.", "That check is of clean faces. Among spectators only two values were checked, water's binding among O on Ru and CO's barrier to burning among O on Rh (with 0.44 of a layer, against the measured 0.5), and the mean absolute error was 0.18 eV (20% of the mean size) in rev-vdW-DF2, 0.33 (37%) in r²SCAN+rVV10, 0.18 (21%) in optB88-vdW and 0.27 (30%) in RPBE. These are too few for a pass.", "A lower arrangement may exist. A fragment that is no step's reactant has seldom had such a start.", "Of 161 random states and tops on covered faces, a search twice as long from another seed found one lower by over 0.1 eV for 29 (18%), by 1.12 eV at most, and only a higher one for 25. It found one for 1 of the 2 that had none.", "In 14 random cases with no spin in the narrower cells, VASP's r²SCAN+rVV10 gave the saddles' heights over their two ends within 0.008 eV of this program's on average (1.0% of their mean size), and 0.04 eV at worst."], "search": "The learned potential PET-MAD relaxed 56 starts, and then 32 changes to the lowest. The starts brought the free molecule down onto the layer or into a hole in it, or took its poses from the clean face, so a lower form may lie behind a barrier. Some were set aside, as it broke up (36 starts). Another learned potential relaxed the lowest again. DFT relaxed 6 of the proposed structures.", "reaction": "SiH4(g) → SiH4*", "its_energy_eV": {"covered": {"rev-vdW-DF2": -2.19, "r²SCAN+rVV10": -2.53, "optB88-vdW": -1.99, "RPBE": -1.44, "range": "1.09 eV, 53% of their mean size (0.54 eV without RPBE)", "signs": "agree"}, "clean": {"rev-vdW-DF2": -2.45, "r²SCAN+rVV10": -2.78, "optB88-vdW": -2.26, "RPBE": -1.83}}, "rise_from_the_clean_face_eV": {"rev-vdW-DF2": 0.26, "r²SCAN+rVV10": 0.26, "optB88-vdW": 0.27, "RPBE": 0.38, "range": "0.12 eV, 41% of their mean size (0.01 eV without RPBE)", "signs": "agree"}, "entrance": "PET-MAD pressed the molecule through the layer onto the slab and lifted it off in several ways, and DFT relaxed only the highest point of the lowest one or two, with the height of its centre held and springs that keep its bonds from stretching far, which can raise it. A point whose layer then moved by over 0.8 Å is passed over, so the easiest way in may be lower. It lay 4.6 Å from the slab, and at -0.14 eV against the free molecule in rev-vdW-DF2. So no clear barrier over the gas was seen, but the potential may hide one further in.", "in_rev-vdW-DF2": {"bonded": "Si to 3 Mo; H to 1 Mo (×3)", "bonded_on_the_clean_face": "Si to 3 Mo; H to 1 Mo (×3)", "bonds_to_the_slab_Å": {"Si1–Mo(s)": [2.51, 2.52, 2.61], "H2–Mo(s)": [1.81], "H4–Mo(s)": [1.83], "H5–Mo(s)": [1.88]}, "own_bonds_Å": {"Si1–H2": 1.78, "Si1–H3": 1.49, "Si1–H4": 1.73, "Si1–H5": 1.7}, "bader_charge_e": -0.64, "bader_charges_e": {"Si1": 1.51, "H2": -0.47, "H3": -0.62, "H4": -0.51, "H5": -0.54}, "work_function_eV": {"the_layer_alone": 4.43, "with_it": 4.43}, "wavenumbers_cm-1": "176 190 312 346 352 559 570 650 910 1068 1119 1387 1534 1566 2143", "to_the_nearest_spectators_Å": ["H4–Br(l) 3.36", "H2–Br(l) 3.56", "Si1–Br(l) 3.84"], "structure_Å": "Si1 0.00 0.00 1.86; H2 1.14 1.36 1.75; H3 0.20 -0.09 3.34; H4 -0.72 -1.57 1.79; H5 -1.40 0.96 1.89; Mo(s) -0.49 -1.59 -0.02; Mo(s) -1.52 1.05 0.02; Mo(s) 1.28 1.04 -0.03; Br(l) -3.59 -3.29 2.07; Br(l) 4.36 2.85 2.09; Br(l) 3.73 -0.86 2.15"}, "doubts": ["Some of these results are doubtful; see the notes after them."], "notes_on_the_results": {"doubts": ["In rev-vdW-DF2 1 of 6 starts of SiH4* didn't stay as they were. The lowest of those became SiH3* + H*, 0.38 eV below the given state, which may be short-lived.", "On PET-MAD 36 of 56 starts of SiH4* broke up, so it may split where it reaches the slab, as most of those starts put it in a ready hole in the layer. Its state is only the lowest that stayed whole.", "In rev-vdW-DF2 1 of 2 starts of SiH4* on the clean face didn't stay as they were. The lowest of those became SiH3* + H*, 0.32 eV below the given state, which may be short-lived.", "On PET-MAD 29 of 32 starts of SiH4* on the clean face broke up, so it may split as it lands. Its state is only the lowest that stayed whole."]}, "run_times": ["a search for a fragment's layers with the learned potential PET-MAD (78 atoms): 1,186 s on 16 vCPUs (AMD EPYC).", "anneals by molecular dynamics, and relaxations with a learned potential, and not DFT (68 atoms): 87 s on one shared H100.", "relaxations with a learned potential, and not DFT, 2 runs (68 to 73 atoms): 1 s each on one shared H100.", "rev-vdW-DF2 relaxation of a slab in our DFT code, 10 runs (68 to 73 atoms): 43 to 286 s each on 16 vCPUs (AMD EPYC, Intel Xeon).", "rev-vdW-DF2 single point on a slab in our DFT code, with a search for lower electronic states, 7 runs (68 to 73 atoms): 43 to 1,004 s each on 16 vCPUs (AMD EPYC, Intel Xeon).", "a search for a fragment's poses with the learned potential PET-MAD (69 atoms): 153 s on 16 vCPUs (AMD EPYC).", "a search for a fragment's poses among spectators with the learned potential PET-MAD (73 atoms): 385 s on 16 vCPUs (Intel Xeon).", "r²SCAN+rVV10 single point on a slab in our DFT code, with a search for lower electronic states, 4 runs (68 to 73 atoms): 159 to 352 s each on 16 vCPUs (AMD EPYC, Intel Xeon).", "optB88-vdW single point on a slab in our DFT code, with a search for lower electronic states, 4 runs (68 to 73 atoms): 42 to 66 s each on 16 vCPUs (AMD EPYC, Intel Xeon).", "RPBE single point on a slab in our DFT code, with a search for lower electronic states, 4 runs (68 to 73 atoms): 39 to 75 s each on 16 vCPUs (AMD EPYC, Intel Xeon).", "rev-vdW-DF2 force constants of an adsorbate by finite differences in our DFT code (73 atoms): 353 s on 16 vCPUs (AMD EPYC).", "rev-vdW-DF2 relaxation with a molecule's height held in our DFT code, with the learned potential PET-MAD choosing the steps, 2 runs (73 atoms): 146 to 176 s each on 16 vCPUs (AMD EPYC)."]}